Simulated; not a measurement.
{"material": "amorphous SiO₂/largely crystalline HfO₂ with an oxide layer of 75% Sn and 25% Ce", "family": "dipole layers between amorphous silica and largely crystalline hafnia", "design": {"dopant": "Sn", "codopant": "Ce", "share": 25}, "added_cations_1e14_per_cm2": {"Ce": 1.81, "Sn": 5.44}, "method": "Learned potentials made this structure. NEP89 quenched the two films, and PET-MAD relaxed them, and then, with every mass set to 25 u, melted the middle of the stack at 5000 K, held it at 3200 K for 4.5 ps, cooled it to 1400 K in 9 ps and then to 100 K, and relaxed it. r²SCAN at 500 eV (PAW, Γ point, dipole correction) then relaxed it for up to 12 steps, towards 0.12 eV/Å. Atoms tagged 0 stayed where the potentials put them, and those tagged 2 moved as one body. The undoped stacks' and crystalline oxides' values were calculated beforehand in the DFT code, with the same PAW files. A threshold shift is the vacuum step of a blank, which is the same stack with a layer of HfO₂, less this stack's.", "check_against_measurements": "This method missed its check: for six elements, differences between mean shifts were 0.32 V off, where 0.25 was allowed and predicting no change gives 0.44. That supports a large change's direction, and not its size. The other quantities are unchecked. No measured shift was compared for Ce. No measured shift was compared for Sn.", "limits": "There is no silicon channel, gate metal or fixed charge, and the layer was put at the interface by hand. The potentials have no explicit long-range electrostatics. PET-MAD's energies favour large dipoles more than r²SCAN's do, so it probably exaggerates differences between layers. The slab's free faces can set its gap. The melt's height is fixed by an assumed volume for each oxide, which the added thickness mostly repeats.", "note": "This is one small glass. Its step scatters from glass to glass by 0.6 to 1.2 V, depending on the layer, so only the mean of many is a prediction. A state's shares are as the DFT code divides it among the atoms, and another division would give other shares.", "zero_of_the_shifts": "The blank only adds HfO₂ to HfO₂, which should shift nothing, yet its vacuum step lies 0.26 ± 0.05 V from that of the stack with no layer, for an unknown cause. So the zero of these shifts is unsure by about that much, and those from the blank were mostly more negative than the measured ones. This layer's mean shift is negative from the blank and positive from the stack with no layer, so the calculation doesn't show which way it moves a threshold.", "threshold_shift_of_all_cells_V": {"mean": -0.17, "standard_error": 0.061, "cells": 120, "mean_from_the_stack_with_no_layer": 0.108}, "r2SCAN": {"vacuum_step_hafnia_less_silica_eV": -1.57, "slab_gap_eV": 1.975, "highest_filled_state_shares": {"O": 0.95, "Si": 0.01, "Hf": 0.01, "Sn": 0.03, "Ce": 0.01}, "lowest_empty_state_shares": {"O": 0.04, "Si": 0.0, "Hf": 0.0, "Sn": 0.0, "Ce": 0.96}, "threshold_shift_V": 0.803, "largest_force_left_eV_per_angstrom": 0.05, "dopants": {"Ce": {"effective_coordination_number": 5.85, "oxygen_bond_angstrom": 2.257, "share_of_its_oxygens_on_Si": 0.36, "share_of_its_oxygens_on_Hf": 0.57}, "Sn": {"effective_coordination_number": 5.22, "oxygen_bond_angstrom": 2.039, "share_of_its_oxygens_on_Si": 0.28, "share_of_its_oxygens_on_Hf": 0.6}}, "Si_O_Si_bridges": 42, "oxygens_on_one_Si": 12, "O_O_bonds": 0}, "structure_from_the_learned_potentials": {"cell_angstrom": [10.5, 10.5, 30.0], "elements": "O Si Si O O Si Si O O Si O O O O O O Si Si O O O O O Si O O O O O Si O O Si Si Si O O O O O Si O Si O O Si O Si O O O O O O Si Si Si O Si O Si O O O O O Si Si Si O O O O O Hf O O O O O Hf O Hf O Hf O O O O Hf O O O O O Hf O Hf Hf O Hf O O Hf Hf O O O O Hf O O Hf O O Hf Hf O Hf Hf O Hf Hf O O O Hf O O O O Hf O Hf O O Hf Hf O O O O O O O Sn O O O Ce Sn O O O O O O Sn Ce O O O Sn O Sn O O Sn", "tags": "100010010110110111110011000011111010011100101100100110011100101100100111222212212121221211222221122221211212112212211212111111212112211222111111111111111111111111111111", "positions_angstrom": [[1.329, 2.705, 11.049], [0.858, 0.258, 6.858], [0.683, 7.931, 6.51], [0.767, 7.976, 8.14], [0.676, 8.15, 20.936], [5.648, 7.048, 6.764], [1.409, 3.101, 6.923], [10.401, 1.558, 16.991], [6.904, 7.275, 5.712], [4.217, 0.078, 13.422], [0.196, 9.335, 12.456], [8.52, 2.298, 8.385], [2.87, 9.84, 12.857], [5.016, 0.635, 12.12], [2.857, 6.079, 8.23], [1.946, 4.819, 12.96], [1.139, 6.074, 12.342], [5.188, 1.986, 11.252], [8.002, 7.55, 11.474], [1.907, 9.004, 10.493], [10.346, 3.455, 6.665], [1.143, 9.414, 5.976], [3.654, 1.378, 14.26], [9.616, 9.993, 11.441], [4.306, 6.373, 6.108], [8.108, 4.556, 7.164], [7.948, 8.412, 7.797], [8.141, 2.042, 5.912], [7.349, 5.558, 14.833], [7.736, 2.692, 9.75], [9.019, 3.22, 10.597], [1.236, 6.024, 10.662], [4.94, 6.91, 11.62], [8.178, 8.204, 6.176], [6.999, 8.829, 11.286], [1.36, 10.481, 8.381], [1.685, 6.778, 5.982], [3.82, 2.034, 10.271], [6.521, 9.306, 9.805], [1.911, 7.445, 12.731], [8.206, 0.493, 6.466], [6.148, 6.028, 7.913], [10.218, 2.606, 11.446], [6.993, 0.261, 7.56], [2.124, 2.678, 16.089], [1.748, 8.931, 12.138], [1.627, 2.932, 8.51], [8.802, 3.104, 6.989], [9.936, 9.433, 9.936], [5.395, 8.51, 7.494], [6.852, 3.969, 9.415], [9.946, 1.054, 11.484], [3.665, 6.96, 10.625], [9.749, 0.4, 6.98], [2.838, 5.842, 6.636], [2.51, 2.963, 9.916], [7.605, 6.049, 11.028], [7.65, 4.945, 12.233], [6.639, 9.308, 8.229], [1.596, 1.596, 6.29], [0.957, 2.823, 17.174], [2.412, 4.269, 6.35], [5.574, 8.39, 11.949], [6.622, 1.746, 10.452], [9.667, 7.594, 5.986], [8.064, 9.692, 5.471], [2.684, 5.93, 9.859], [0.899, 9.18, 9.231], [7.376, 5.182, 8.481], [8.352, 5.902, 9.569], [10.152, 3.358, 12.872], [3.166, 4.412, 10.105], [4.574, 6.533, 22.718], [4.244, 8.282, 24.529], [3.095, 10.033, 24.103], [7.053, 4.783, 24.482], [9.116, 3.011, 18.968], [9.497, 8.286, 24.526], [7.095, 10.036, 22.523], [0.621, 1.341, 14.235], [0.432, 1.283, 22.996], [3.829, 3.966, 14.676], [5.688, 4.782, 23.004], [8.496, 8.289, 20.745], [3.098, 3.032, 24.1], [1.8, 4.788, 24.479], [8.668, 6.891, 18.557], [7.101, 6.527, 22.521], [8.842, 3.186, 15.149], [7.407, 10.074, 20.422], [4.571, 3.033, 22.71], [4.57, 10.036, 22.718], [9.822, 6.536, 22.713], [1.799, 1.283, 24.469], [9.496, 4.788, 24.529], [9.984, 8.346, 19.335], [0.353, 4.301, 17.205], [8.351, 6.533, 24.106], [5.686, 1.285, 23.007], [9.494, 1.279, 24.524], [8.35, 3.034, 24.111], [3.335, 1.432, 20.457], [1.846, 3.037, 22.516], [2.07, 3.055, 20.479], [5.526, 4.505, 13.808], [7.102, 3.033, 22.525], [3.971, 2.867, 18.024], [9.822, 3.037, 22.721], [1.305, 2.45, 18.725], [10.008, 1.154, 19.176], [9.816, 10.033, 22.708], [7.055, 8.283, 24.475], [9.787, 5.061, 18.768], [1.846, 10.03, 22.516], [1.85, 6.532, 22.516], [7.527, 3.079, 20.394], [7.353, 6.603, 20.412], [4.24, 1.287, 24.528], [4.673, 8.361, 19.306], [3.098, 6.532, 24.104], [3.593, 10.03, 18.841], [4.875, 1.164, 18.983], [2.056, 6.532, 20.345], [3.215, 4.688, 20.356], [8.51, 4.949, 20.432], [0.668, 6.654, 18.876], [0.437, 4.787, 23.002], [3.492, 6.738, 18.827], [1.803, 8.285, 24.473], [6.005, 1.334, 20.774], [3.202, 8.338, 20.736], [8.349, 10.032, 24.105], [7.052, 1.287, 24.484], [7.029, 6.502, 16.794], [5.93, 8.271, 20.911], [4.242, 4.779, 24.523], [0.436, 8.286, 22.998], [5.684, 8.284, 23.004], [6.124, 6.809, 18.793], [6.081, 9.955, 18.936], [6.022, 4.792, 20.761], [8.536, 1.277, 20.664], [0.701, 4.72, 20.702], [8.829, 10.003, 18.875], [6.447, 2.893, 18.648], [6.563, 10.224, 15.789], [10.151, 6.114, 13.013], [0.814, 9.947, 19.03], [8.149, 4.856, 17.403], [4.763, 4.878, 18.757], [8.918, 4.752, 13.769], [5.126, 0.825, 16.84], [4.766, 6.122, 13.007], [0.72, 1.303, 20.893], [5.189, 9.782, 14.408], [6.023, 6.141, 10.691], [7.865, 1.144, 16.714], [9.421, 1.172, 15.216], [1.931, 2.876, 13.724], [8.212, 10.264, 14.591], [5.404, 5.4, 16.779], [6.733, 8.396, 16.469], [2.232, 10.142, 20.434], [5.298, 3.244, 12.276], [4.193, 2.429, 15.997], [6.075, 3.06, 15.422], [8.033, 9.96, 11.8], [7.508, 3.091, 16.824]]}, "structure_after_r2SCAN": {"cell_angstrom": [10.5, 10.5, 30.0], "elements": "O Si Si O O Si Si O O Si O O O O O O Si Si O O O O O Si O O O O O Si O O Si Si Si O O O O O Si O Si O O Si O Si O O O O O O Si Si Si O Si O Si O O O O O Si Si Si O O O O O Hf O O O O O Hf O Hf O Hf O O O O Hf O O O O O Hf O Hf Hf O Hf O O Hf Hf O O O O Hf O O Hf O O Hf Hf O Hf Hf O Hf Hf O O O Hf O O O O Hf O Hf O O Hf Hf O O O O O O O Sn O O O Ce Sn O O O O O O Sn Ce O O O Sn O Sn O O Sn", "tags": "100010010110110111110011000011111010011100101100100110011100101100100111222212212121221211222221122221211212112212211212111111212112211222111111111111111111111111111111", "positions_angstrom": [[1.414, 2.635, 11.007], [0.858, 0.258, 6.858], [0.683, 7.931, 6.51], [0.767, 7.976, 8.14], [0.924, 8.156, 20.709], [5.648, 7.048, 6.764], [1.409, 3.101, 6.923], [10.599, 1.531, 16.806], [6.904, 7.275, 5.712], [4.347, 0.043, 13.323], [0.262, 9.372, 12.447], [8.52, 2.298, 8.385], [2.963, 9.842, 12.809], [5.082, 0.596, 11.988], [2.857, 6.079, 8.23], [2.071, 4.869, 12.893], [1.236, 6.115, 12.315], [5.25, 1.974, 11.171], [8.049, 7.547, 11.459], [1.934, 8.999, 10.469], [10.346, 3.455, 6.665], [1.143, 9.414, 5.976], [3.826, 1.36, 14.146], [9.647, 10.011, 11.452], [4.306, 6.373, 6.108], [8.108, 4.556, 7.164], [7.948, 8.412, 7.797], [8.141, 2.042, 5.912], [7.526, 5.565, 14.712], [7.785, 2.72, 9.751], [9.101, 3.249, 10.553], [1.279, 6.056, 10.642], [4.991, 6.907, 11.6], [8.178, 8.204, 6.176], [7.039, 8.827, 11.274], [1.36, 10.481, 8.381], [1.685, 6.778, 5.982], [3.894, 2.032, 10.176], [6.546, 9.305, 9.804], [1.993, 7.485, 12.724], [8.206, 0.493, 6.466], [6.148, 6.028, 7.913], [10.296, 2.611, 11.398], [6.993, 0.261, 7.56], [2.324, 2.601, 15.917], [1.809, 8.959, 12.113], [1.627, 2.932, 8.51], [8.802, 3.104, 6.989], [9.952, 9.455, 9.947], [5.395, 8.51, 7.494], [6.852, 3.969, 9.415], [9.941, 1.08, 11.511], [3.713, 6.942, 10.617], [9.749, 0.4, 6.98], [2.838, 5.842, 6.636], [2.568, 2.947, 9.864], [7.654, 6.057, 10.991], [7.726, 4.925, 12.172], [6.639, 9.308, 8.229], [1.596, 1.596, 6.29], [1.16, 2.788, 16.984], [2.412, 4.269, 6.35], [5.617, 8.383, 11.936], [6.704, 1.736, 10.427], [9.667, 7.594, 5.986], [8.064, 9.692, 5.471], [2.722, 5.925, 9.849], [0.899, 9.18, 9.231], [7.376, 5.182, 8.481], [8.386, 5.899, 9.535], [10.31, 3.43, 12.778], [3.192, 4.402, 10.092], [4.815, 6.525, 22.494], [4.485, 8.274, 24.305], [3.336, 10.025, 23.879], [7.294, 4.775, 24.259], [9.35, 3.004, 18.781], [9.738, 8.278, 24.302], [7.336, 10.028, 22.3], [0.773, 1.378, 14.06], [0.672, 1.275, 22.773], [3.991, 3.963, 14.573], [5.929, 4.774, 22.781], [8.743, 8.272, 20.526], [3.339, 3.024, 23.877], [2.041, 4.78, 24.255], [8.904, 6.887, 18.325], [7.342, 6.519, 22.298], [8.992, 3.18, 14.999], [7.641, 10.054, 20.199], [4.812, 3.025, 22.486], [4.811, 10.027, 22.495], [10.064, 6.528, 22.489], [2.04, 1.275, 24.245], [9.737, 4.78, 24.306], [10.221, 8.334, 19.113], [0.57, 4.275, 16.989], [8.592, 6.525, 23.882], [5.927, 1.277, 22.784], [9.735, 1.271, 24.301], [8.591, 3.026, 23.887], [3.566, 1.422, 20.269], [2.087, 3.029, 22.293], [2.309, 3.055, 20.262], [5.688, 4.512, 13.71], [7.342, 3.025, 22.301], [4.174, 2.857, 17.858], [10.063, 3.029, 22.497], [1.521, 2.428, 18.526], [10.226, 1.136, 18.974], [10.057, 10.025, 22.484], [7.296, 8.274, 24.251], [10.026, 5.049, 18.563], [2.087, 10.022, 22.292], [2.091, 6.524, 22.293], [7.774, 3.077, 20.192], [7.592, 6.595, 20.199], [4.481, 1.279, 24.305], [4.906, 8.355, 19.082], [3.339, 6.524, 23.88], [3.821, 10.03, 18.641], [5.099, 1.16, 18.806], [2.3, 6.527, 20.122], [3.451, 4.684, 20.142], [8.756, 4.951, 20.228], [0.909, 6.64, 18.665], [0.678, 4.779, 22.778], [3.729, 6.734, 18.618], [2.044, 8.277, 24.249], [6.242, 1.32, 20.569], [3.443, 8.339, 20.518], [8.59, 10.024, 23.881], [7.293, 1.279, 24.26], [7.27, 6.506, 16.634], [6.168, 8.263, 20.683], [4.484, 4.771, 24.3], [0.676, 8.278, 22.774], [5.925, 8.276, 22.781], [6.355, 6.801, 18.585], [6.31, 9.951, 18.716], [6.263, 4.787, 20.542], [8.764, 1.259, 20.452], [0.934, 4.7, 20.469], [9.061, 9.985, 18.66], [6.659, 2.878, 18.468], [6.765, 10.224, 15.641], [10.26, 6.169, 13.0], [1.05, 9.941, 18.812], [8.349, 4.831, 17.254], [4.992, 4.867, 18.547], [9.062, 4.764, 13.663], [5.332, 0.821, 16.674], [4.858, 6.123, 12.991], [0.957, 1.29, 20.678], [5.372, 9.781, 14.281], [6.074, 6.147, 10.668], [8.059, 1.149, 16.567], [9.594, 1.189, 15.052], [2.144, 2.889, 13.562], [8.399, 10.283, 14.435], [5.641, 5.382, 16.582], [6.952, 8.396, 16.298], [2.46, 10.134, 20.218], [5.329, 3.23, 12.196], [4.374, 2.403, 15.844], [6.251, 3.027, 15.25], [8.065, 9.951, 11.8], [7.675, 3.088, 16.653]]}, "run_times": ["melt and quench of 2 cells with the learned potential PET-MAD, 64 runs (168 atoms): 2,030 to 7,468 s each on 4 vCPUs (AMD EPYC, Intel Xeon).", "r²SCAN relaxation, 128 runs (168 atoms): 374 to 7,427 s each on 16 vCPUs (AMD EPYC, Intel Xeon).", "HSE06 single point, 3 runs (168 atoms): 549 to 1,929 s each on 16 vCPUs (AMD EPYC, Intel Xeon)."]}